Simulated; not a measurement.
{"series": "Cu(acac)* → Cu(CH3C(O)CHC(CH2)O)* + H* (acac is acetylacetonate, C5H7O2), on the clean faces of conductors", "what_changes": "the face", "about": "These values are gathered from the members' own records, and the series may have further members that aren't given here. A pair of members is compared in the methods that have both. The methods disagree on it if two put it in opposite orders, each by more than any stated margin, and it's otherwise too close to tell if one is within that margin. Signs are counted likewise. A percentage is null where the mean size is within the margin. Agreement between methods doesn't show that they're right.", "quantities": [{"quantity": "the reaction's energy, in eV", "methods_and_checks": ["Plane-wave PAW DFT. rev-vdW-DF2 made the structures and vibrations, from starts that learned potentials proposed, and r²SCAN+rVV10, optB88-vdW and RPBE are single points on those structures. optB88-vdW is close kin to rev-vdW-DF2, so their agreement shows little, and RPBE has no dispersion, so it binds large fragments too weakly. A star marks what is adsorbed. Each fragment is alone in its cell on a clean face, where a film that grows is crowded and rough. Energies are electronic, with no zero-point energy unless they say so. Against 9 binding energies of H, O and small molecules on Ru, Rh and Ir, derived from measurements, the mean absolute error was 0.33 eV (29% of the mean size) in rev-vdW-DF2, 0.49 (43%) in r²SCAN+rVV10, 0.33 (29%) in optB88-vdW and 0.29 (25%) in RPBE. In rev-vdW-DF2, all of them were too strong. RPBE's error is mostly that of NH₃ and two alkanes, which it binds too weakly or not at all. In rev-vdW-DF2, 7 differences between them of over 0.2 eV (0.61 on average) were 25% off, and 100% had the right sign. So rev-vdW-DF2 missed our pass mark (0.2 eV and 25%, with differences under 50% off and 85% right in sign). Trends between faces are barely tested. No measured case had a halogen, a precursor or a large ligand, or was on Mo or a compound. In all 26 whole reactions that were checked against tabulated enthalpies (of metal halides, carbonyls and RuO₄), all four methods put the way from the gaseous precursor to the film too far uphill, by a mean 1.6 to 1.9 eV a molecule (47% to 57% of the mean size). Their spread doesn't show this error, and how it's shared among the steps is unknown."], "members": [{"member": "Cu(111)", "rev-vdW-DF2": 0.59, "r²SCAN+rVV10": 0.3, "optB88-vdW": 0.66, "RPBE": 1.35}, {"member": "η₂-CuAl(001)", "rev-vdW-DF2": -0.24, "r²SCAN+rVV10": -0.32, "optB88-vdW": -0.27, "RPBE": -0.26}, {"member": "θ-CuAl₂(001)", "note": "Cu(acac)* moves distant atoms of the slab by up to 0.51 Å, so its energy may include a change of the face itself.", "rev-vdW-DF2": 0.48, "r²SCAN+rVV10": 0.6, "optB88-vdW": 0.56, "RPBE": 0.33}, {"member": "θ-CuAl₂(101)", "rev-vdW-DF2": 0.29, "r²SCAN+rVV10": 0.29, "optB88-vdW": 0.26, "RPBE": 0.61}], "agreement": {"margin": 0.05, "all methods but RPBE": {"on_each_member's_sign": {"agree": 4, "disagree": 0}, "on_each_pair's_order": {"agree": 4, "disagree": 1, "too_close_to_tell": 1}}, "all methods": {"on_each_member's_sign": {"agree": 4, "disagree": 0}, "on_each_pair's_order": {"agree": 3, "disagree": 2, "too_close_to_tell": 1}}, "r²SCAN+rVV10 against rev-vdW-DF2": {"on_each_member's_sign": {"agree": 4, "disagree": 0}, "on_each_pair's_order": {"agree": 4, "disagree": 1, "too_close_to_tell": 1}, "mean_difference": -0.0625, "mean_absolute_difference_as_percent_of_the_mean_size": 30.6, "mean_absolute_difference_in_changes_between_members_as_percent_of_their_mean_size": 48.9}, "optB88-vdW against rev-vdW-DF2": {"on_each_member's_sign": {"agree": 4, "disagree": 0}, "on_each_pair's_order": {"agree": 6, "disagree": 0}, "mean_difference": 0.0225, "mean_absolute_difference_as_percent_of_the_mean_size": 13.1, "mean_absolute_difference_in_changes_between_members_as_percent_of_their_mean_size": 16.0}, "RPBE against rev-vdW-DF2": {"on_each_member's_sign": {"agree": 4, "disagree": 0}, "on_each_pair's_order": {"agree": 5, "disagree": 1}, "mean_difference": 0.228, "mean_absolute_difference_as_percent_of_the_mean_size": 78.1, "mean_absolute_difference_in_changes_between_members_as_percent_of_their_mean_size": 114.6}}}, {"quantity": "the barrier, as the rise from the reactants to the highest of them, the top and the products, in eV", "methods_and_checks": ["Plane-wave PAW DFT. rev-vdW-DF2 made the structures and vibrations, from starts that learned potentials proposed, and r²SCAN+rVV10, optB88-vdW and RPBE are single points on those structures. optB88-vdW is close kin to rev-vdW-DF2, so their agreement shows little, and RPBE has no dispersion, so it binds large fragments too weakly. A star marks what is adsorbed. Each fragment is alone in its cell on a clean face, where a film that grows is crowded and rough. Energies are electronic, with no zero-point energy unless they say so. Against 15 barriers of small molecules on Ru, Rh, Ir and NiAl, derived from measurements (three are those of functionals that match molecular beams, one of them RPBE), the mean absolute error was 0.41 eV (46% of the mean size) in rev-vdW-DF2, 0.50 (55%) in r²SCAN+rVV10, 0.35 (39%) in optB88-vdW and 0.16 (18%) in RPBE. On average rev-vdW-DF2 put the 7 from the gas 0.56 eV (77%) too low, the 5 splittings on the surface 0.29 eV (31%) too low and the 3 recombinations 0.28 eV (22%) too high. In rev-vdW-DF2, 29 differences between them of over 0.2 eV (0.87 on average) were 58% off, and 86% had the right sign. So rev-vdW-DF2 missed our pass mark (0.2 eV and 25%, with differences under 50% off and 85% right in sign). RPBE met it. Trends between faces are barely tested. No measured case had a halogen, a precursor or a large ligand, or was on Mo or a silicide. In all 26 whole reactions that were checked against tabulated enthalpies (of metal halides, carbonyls and RuO₄), all four methods put the way from the gaseous precursor to the film too far uphill, by a mean 1.6 to 1.9 eV a molecule (47% to 57% of the mean size). Their spread doesn't show this error, and how it's shared among the steps is unknown."], "members": [{"member": "Cu(111)", "rev-vdW-DF2": 1.29, "r²SCAN+rVV10": 1.12, "optB88-vdW": 1.38, "RPBE": 2.04}, {"member": "η₂-CuAl(001)", "rev-vdW-DF2": 1.03, "r²SCAN+rVV10": 1.06, "optB88-vdW": 1.05, "RPBE": 0.93}, {"member": "θ-CuAl₂(001)", "note": "Cu(acac)* moves distant atoms of the slab by up to 0.51 Å, so its energy may include a change of the face itself. The top moves an atom of the slab by 0.79 Å, so it doesn't simply lie on the face as that was cut.", "rev-vdW-DF2": 1.42, "r²SCAN+rVV10": 1.63, "optB88-vdW": 1.51, "RPBE": 1.29}, {"member": "θ-CuAl₂(101)", "note": "The minimum just after the top lies 0.22 eV below the products apart, so the way back from there is that much higher.", "rev-vdW-DF2": 1.13, "r²SCAN+rVV10": 1.16, "optB88-vdW": 1.16, "RPBE": 1.57}], "agreement": {"margin": 0.05, "all methods but RPBE": {"on_each_member's_sign": {"agree": 4, "disagree": 0}, "on_each_pair's_order": {"agree": 5, "disagree": 0, "too_close_to_tell": 1}}, "all methods": {"on_each_member's_sign": {"agree": 4, "disagree": 0}, "on_each_pair's_order": {"agree": 3, "disagree": 2, "too_close_to_tell": 1}}, "r²SCAN+rVV10 against rev-vdW-DF2": {"on_each_member's_sign": {"agree": 4, "disagree": 0}, "on_each_pair's_order": {"agree": 5, "disagree": 0, "too_close_to_tell": 1}, "mean_difference": 0.025, "mean_absolute_difference_as_percent_of_the_mean_size": 9.0, "mean_absolute_difference_in_changes_between_members_as_percent_of_their_mean_size": 85.7}, "optB88-vdW against rev-vdW-DF2": {"on_each_member's_sign": {"agree": 4, "disagree": 0}, "on_each_pair's_order": {"agree": 6, "disagree": 0}, "mean_difference": 0.0575, "mean_absolute_difference_as_percent_of_the_mean_size": 4.7, "mean_absolute_difference_in_changes_between_members_as_percent_of_their_mean_size": 20.3}, "RPBE against rev-vdW-DF2": {"on_each_member's_sign": {"agree": 4, "disagree": 0}, "on_each_pair's_order": {"agree": 4, "disagree": 2}, "mean_difference": 0.24, "mean_absolute_difference_as_percent_of_the_mean_size": 29.2, "mean_absolute_difference_in_changes_between_members_as_percent_of_their_mean_size": 239.1}}}]}